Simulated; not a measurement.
{"formula": "Y6NiSi2S14", "space_group": "P3", "property": "piezoelectric response", "method": {"name": "r²SCAN, from the Berry phases and stresses of strained cells, the Born charges and the vibrations at Γ, at 0 K, with those charges from Berry phases, and with the electronic permittivity in PBEsol+U (U = 6.2 eV on Ni), in its magnetic order", "program": "dft", "known_error": "In our tests of r²SCAN on three crystals like wurtzite, d₃₃ was 2 to 20% from the measured one, and a soft crystal's coefficients, or those whose electrons' and atoms' parts largely cancel, can be much further off; none of those tests was on a magnet."}, "notes": ["The coefficients are the independent ones of one domain, in Voigt's notation, with x along a and y in the plane of a and b. e is for a held strain, and d for a free crystal. Both change sign in the inverted crystal.", "The remaining notes are on the crystal's structure and ground state.", "r²SCAN can choose the wrong magnetic order, or give one to a crystal that really has none."], "caution": "Some of these results are doubtful; see the notes after them.", "structure": {"cell": {"a": 9.803, "c": 5.69}, "sites": [["Y", "3d", 0.1309, 0.3555, 0], ["Y", "3d", 0.3572, 0.2266, 0.4992], ["Ni", "1a", 0, 0, 0.2883], ["Si", "1b", "1/3", "2/3", 0.41], ["Si", "1c", "2/3", "1/3", 0.9167], ["S", "1b", "1/3", "2/3", 0.7787], ["S", "1c", "2/3", "1/3", 0.285], ["S", "3d", 0.0898, 0.2456, 0.5212], ["S", "3d", 0.1052, 0.5818, 0.2625], ["S", "3d", 0.2426, 0.1508, 0.0491], ["S", "3d", 0.5222, 0.1053, 0.769]], "relaxed_in": "r²SCAN", "starting_structure": "a guess, made by putting other elements into another crystal's structure, and relaxing or resizing it with learned potentials"}, "values": {"largest_longitudinal_e_C_per_m2": 2.05, "largest_longitudinal_d_pC_per_N": 66.1, "largest_shear_d_pC_per_N": 72.7, "size_of_hydrostatic_d_pC_per_N": 13.1, "largest_longitudinal_g_mV_m_per_N": 186, "largest_thickness_coupling_k2_percent": 22.1, "largest_shear_thickness_coupling_k2_percent": 28.3, "largest_clamped_film_e31f_C_per_m2": 2.21, "largest_harvesting_figure_GPa": 19.5, "e_C_per_m2": {"e11": 0.0, "e14": 0.0, "e15": 0.24, "e22": 0.05, "e31": 0.6, "e33": -2.05}, "d_pC_per_N": {"d11": 0.1, "d14": 0.1, "d15": 5.5, "d22": 0.7, "d31": 26.5, "d33": -66.1}, "elastic_constants_GPa": {"C11": 127, "C12": 43.3, "C13": 59.1, "C33": 78.4, "C44": 43.7, "C14": 2.0, "C15": -0.8}}, "ground_state": {"method": "r²SCAN", "program": "dft", "energy_above_hull_meV_per_atom": 0, "magnetic_order": "ferromagnetic", "kind_of_order_is_decided_in_this_method": false}, "notes_on_the_results": {"notes": ["Those differ slightly, which adds to the error of any difference between the runs, and can by itself fail a check.", "Perturbation theory here doesn't take r²SCAN with spin, so the electronic permittivity, on which k² and g rest in part, is PBEsol+U's. HSE06 gave no electronic permittivity. The response to a field didn't converge with the k-points of our usual mesh, and no finer one was run. So PBEsol stood in for HSE06, with a U of 6.2 eV on Ni. In our tests PBEsol+U's value was 8 to 34% above HSE06's in seven magnets, and 81% in one with a narrow gap, so it doesn't compare well with another crystal's in HSE06.", "The longitudinal e is largest in size along c, at −2.05 C/m². Of that, −0.16 comes from the electrons with the atoms held, and −1.89 from the atoms' shifts.", "A plate's most nearly longitudinal thickness vibration has a coupling k² of up to 22.1%, with the plate's normal along c. Along it, the static permittivity with the cell held is 21.4, and the stiffness against stretching is 78 GPa. A shear thickness vibration's k² is up to 28.3%, with the normal along (x, y, z) = (0.00, 0.57, 0.82). Its motion is along (x, y, z) = (−0.02, 0.74, −0.68), with an e of 1.18 C/m² in size and a stiffness at zero field of 20.7 GPa. The static permittivity along that normal is 19.3.", "In a film that its substrate holds in the plane, the transverse coefficient e₃₁,f, which is the charge on its faces for a stretch in the plane, is up to 2.21 C/m² in size, with the film's normal along (x, y, z) = (0.00, −0.30, 0.95). With that normal, e₃₁,f is +2.21 C/m² for a stretch along (x, y, z) = (1.00, 0.02, 0.01), against +1.69 for one across that. Of the +2.21, +0.18 comes from the electrons with the atoms held, and +2.03 from the atoms' shifts. The harvesting figure e₃₁,f²/ε is up to 19.5 GPa, with the normal along (x, y, z) = (0.00, −0.23, 0.97), where e₃₁,f is 2.20 C/m² in size and the film's relative permittivity is 28.1.", "In size, the largest longitudinal d is 66.1 pC/N, along c. The largest voltage coefficient g of a plate with electrodes on its faces, which is d over the free crystal's permittivity, both along its normal, is 186 mV m/N, along c. The largest shear coefficient of any cut is 72.7 pC/N in size, with the field along (x, y, z) = (0.00, 0.57, 0.82), and the shear in a plane that contains the field. The hydrostatic coefficient, which is the polarisation that an equal pressure on all sides gives, is 13.1 pC/N in size. For a field along the polar axis, in whichever sense gives the larger result, the least of the three principal strain coefficients is −26.5 pC/N.", "For comparison, the crystal was relaxed again and calculated wholly in PBEsol, with a U of 6.2 eV on Ni. Its volume there is 3.8% smaller. Its gap on the k-mesh is then 1.77 eV. That gives a largest longitudinal e of 1.22 C/m² and d of 21.6 pC/N. That relaxation, and any run in PBEsol with phonons or Berry phases, count in this record's times, but not in its values.", "The remaining notes are on the crystal's structure and ground state.", "The magnetic order is undecided, since the lowest states are too close to rank with confidence.", "The gap depends on the order: in r²SCAN and on the same k-points, another state, with opposed spins and no net moment, has a gap that is 0.06 eV wider.", "Without a U, the gap in r²SCAN of a compound with moments on an open d shell can be several times too narrow."]}, "run_times": {"this_property": ["r²SCAN finite-difference Γ-point phonons with their ground state (23 atoms, 36 k-points, spin-polarised): 18 min on 16 vCPUs (Intel Xeon).", "r²SCAN single point with Berry-phase polarisation, 52 runs (23 atoms, 45 k-points, spin-polarised): 25 to 75 s each on 16 vCPUs (Intel Xeon), summing to 40 min.", "HSE06 single point (23 atoms, 9 k-points, spin-polarised): 39 s on 16 vCPUs (Intel Xeon).", "HSE06 DFPT permittivity and Born charges with their ground state (23 atoms, 9 k-points, spin-polarised): 14 min on 32 vCPUs (Intel Xeon).", "PBEsol+U single point (23 atoms, 24 k-points, spin-polarised): 40 s on 4 vCPUs (Intel Xeon).", "PBEsol+U single point, 2 runs (23 atoms, 112 k-points, spin-polarised): 12 to 33 s each on 16 vCPUs.", "PBEsol+U single point with band energies, 6 runs (23 atoms, 112 k-points, spin-polarised): from 23 s (bands at 7 k-points) to 76 s (bands at 31 k-points) on 16 vCPUs (Intel Xeon), summing to 4.3 min.", "PBEsol+U DFPT permittivity and Born charges with their ground state (23 atoms, 9 k-points, spin-polarised): 72 s on 16 vCPUs (Intel Xeon).", "PBEsol+U DFPT permittivity and Born charges with their ground state (23 atoms, 36 k-points, further k-points of its own for the field's response, spin-polarised): 2.6 min on 16 vCPUs (Intel Xeon).", "PBEsol+U relaxation (23 atoms, 24 k-points, spin-polarised, 7 steps): 9 s on 16 vCPUs (AMD EPYC).", "PBEsol+U DFPT Γ-point phonons, permittivity and Born charges with their ground state (23 atoms, 36 k-points, further k-points of its own for the field's response, spin-polarised): 6.2 min on 16 vCPUs (Intel Xeon).", "PBEsol+U single point with Berry-phase polarisation, 5 runs (23 atoms, 96 k-points, spin-polarised): 17 to 79 s each on 16 vCPUs (Intel Xeon), summing to 4.2 min.", "Together these used 28 vCPU-hours."]}}